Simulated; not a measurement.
{"formula": "Ba2RuNbO6", "space_group": "Fm-3m", "property": "band gap", "method": {"name": "HSE06, without phonons or spin–orbit coupling", "program": "dft", "known_error": "In our one test on a magnet of a 4d or 5d metal HSE06's gap was about 2 eV wider than the measured one, and in 44 magnetic insulators of 3d metals it missed by 0.7 eV on average."}, "notes": ["The least direct gap is taken within one spin.", "HSE06's band edges were sought on its k-mesh, at points where the ground state's bands lie at or near their edges, and where its own levels pointed to a narrower gap. So a place that symmetry doesn't fix is usually taken from those bands, and is only rough.", "An atomic sphere holds only a third to three quarters of a 4d or 5d ion's spin.", "Coordinates of k are in the reciprocal axes of the conventional cell.", "The remaining notes are on the crystal's structure and ground state.", "Without a U, r²SCAN can turn an insulating oxide or halide with moments into a metal.", "r²SCAN can give a metal moments that are too large, or that the real one lacks, and can choose the wrong order."], "caution": "Some of these results are doubtful; see the notes after them.", "structure": {"cell": {"a": 8.103}, "sites": [["Ba", "8c", 0.25, 0.25, 0.25], ["Ru", "4a", 0, 0, 0], ["Nb", "4b", 0.5, 0.5, 0.5], ["O", "24e", 0.2532, 0, 0]], "relaxed_in": "r²SCAN", "starting_structure": "a calculated one from the Alexandria database"}, "values": {"band_gap_eV": 0.19, "gap_type": "indirect", "valence_top_at": "X", "conduction_bottom_at": "Γ", "least_direct_gap_eV": 1.64, "least_direct_gap_at": "near k = (0.4, 0, 0)", "sizes_of_the_largest_moments_within_atomic_spheres_μB": {"Ru": 0.64}}, "ground_state": {"method": "r²SCAN", "program": "dft", "energy_above_hull_meV_per_atom": 11, "band_gap_eV": 0.0, "magnetic_order": "ferromagnetic"}, "notes_on_the_results": {"notes": ["Both edges belong to the minority spin.", "HSE06's state is the lower of two that were found with the d or f orbitals filled differently, by 32 meV per atom.", "HSE06 can hold up moments and open a false gap in a compound of a 4d or 5d metal that is really a metal, as many ruthenates and molybdates are.", "The remaining notes are on the crystal's structure and ground state.", "The Ru ions lie on a symmetry axis and, by a rough count from the net moment, may have their d level partly filled. Uniform strains that split it led to no clearly lower state, but no run started from a Jahn–Teller distortion that alternates from ion to ion. So r²SCAN could have missed a gap that needs such a distortion, or an order of the orbitals or charges.", "The ground state leaves out spin–orbit coupling, which is strong on Ru, and can change or remove the moments, and with them the order and any gap."]}, "run_times": {"this_property": ["HSE06 single point with band energies (10 atoms, 5×5×5 k-mesh, bands at 5 k-points, spin-polarised): 1.7 min on 16 vCPUs (AMD EPYC).", "PBEsol+U single point, 2 runs (10 atoms, 16 k-points, spin-polarised): 5 to 6 s each on 4 vCPUs.", "PBEsol+U search for the lowest filling of the orbitals (10 atoms, 16 k-points, spin-polarised, light settings): 49 s on 4 vCPUs (Intel Xeon).", "PBEsol+U single point, 2 runs (10 atoms, 16 k-points, spin-polarised): 6 to 7 s each on 4 vCPUs.", "HSE06 single point with band energies, 2 runs (10 atoms, 5×5×5 k-mesh, spin-polarised): 36 s (bands at 5 k-points) and 45 s (bands at 14 k-points) on 16 vCPUs (AMD EPYC).", "Together these used 54 vCPU-minutes."]}}